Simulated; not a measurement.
{"formula": "Na5Tb4Si4O16F", "space_group": "I-4", "property": "vacancy", "of": {"defect": "Si vacancy", "charge": 0}, "method": {"name": "r²SCAN supercell, relaxed in a fixed cell", "program": "our DFT code", "known_error": "In 25 pure metals the vacancy's energy was 0.3 eV from the measured one on average and up to 1.1 eV off, and five vacancies other than O's in compounds with a gap were 0.2 to 1.1 eV too low; no alloy or metallic compound was checked, and of magnetic compounds only two oxides, whose O vacancies were 0.3 and 0.9 eV too high."}, "notes": ["It is in a supercell of 90 atoms that repeats every 11.5 Å.", "The 4f electrons of Tb are held in the core, so a vacancy's electrons or holes can't change their number here. If they do in the real crystal, the vacancy takes less energy.", "In the compound the chemical potential of Si is at most its element's, and wherever it is lower, the vacancy costs less by as much.", "Only the neutral defect was calculated, though in a crystal with a gap a charged one may cost less.", "The remaining notes are on the crystal's structure and ground state.", "Tb is calculated as trivalent, with its 4f electrons held in the core, so their moment and levels are left out. Its PAW file is pslibrary's, regenerated with an added f projector that was set by agreement with VASP.", "Tb's filled 4f level can really lie above the anions' bands, and narrow the gap greatly.", "The gap in r²SCAN is usually too narrow, unless a real 4f level lies inside it."], "caution": "Some of these results are doubtful; see the notes after them.", "structure": {"cell": {"a": 11.59, "c": 5.411}, "sites": [["Na", "2a", 0, 0, 0], ["Na", "8g", 0.0891, 0.3945, 0.4889], ["Tb", "8g", 0.1157, 0.8177, 0.4761], ["Si", "8g", 0.1036, 0.2471, 0.9891], ["O", "8g", 0.0339, 0.208, 0.7416], ["O", "8g", 0.0486, 0.1853, 0.2313], ["O", "8g", 0.1092, 0.3869, 0.0191], ["O", "8g", 0.2032, 0.7644, 0.0657], ["F", "2b", 0, 0, 0.5]], "relaxed_in": "r²SCAN", "starting_structure": "a calculated one from the Materials Project"}, "values": {"formation_energy_with_its_atom_put_in_its_element_eV": 13.01, "element_as": "Si (space group Fd-3m)", "change_of_net_moment_without_4f_moments_muB": 0.0}, "ground_state": {"method": "r²SCAN", "program": "our DFT code", "energy_above_hull_meV_per_atom": 0, "magnetic_order_without_4f_moments": "none"}, "notes_on_the_results": {"notes": ["With no atom moved, it would take 17.98 eV in a run without spin, and perhaps far less with spin.", "Relaxing moves the nearest atoms: 4 O by between 0.77 Å inwards and 0.34 Å outwards. That counts only the distance from the site, and the whole move is up to 1.73 Å. The distances that shorten by 0.4 Å or more, to under 3.6 Å, are 1 F–Na from 2.71 to 2.20 Å, 1 Na–O from 3.38 to 2.32 Å, 1 Na–O from 2.88 to 2.47 Å, 2 O–O from 2.68 to 1.44 Å, 1 O–Tb from 4.04 to 3.17 Å, 1 Na–O from 4.72 to 3.02 Å and 5 more, which may include new bonds. One further F atom moves by 1.3 Å.", "The crystal's gap in r²SCAN is 5.62 eV, and the vacancy leaves 2.0 electrons in it, about 0.5 eV above the valence band, and 6.0 electrons in it, about 1.0 eV above the valence band (from 0.8 to 1.3 eV in this cell), and 2.0 empty states in it, about 5.2 eV above the valence band.", "A learned potential (PET-OMat) gave DFT its first guess. It also pushed the atoms around this vacancy to look for other minima, and the lowest that it reached in that way led DFT to the form that counts. Such a search can miss a still lower one. Ten further starting structures for DFT had a new bond or two between the vacancy's anions, or one anion moved into the empty site. Those gave no clearly lower form. Also relaxed: the same site from a starting structure with an anion in the empty site, 0.38 eV higher (its largest move is O's 1.29 Å, its shortest new contact is O–O at 1.45 Å and its highest filled level lies about 1.2 eV above the valence band); the same site from a starting structure with an anion in the empty site, 0.41 eV higher (its largest move is O's 1.80 Å, its shortest new contact is O–O at 1.45 Å and its highest filled level lies about 1.3 eV above the valence band); the same site from a starting structure with bonded anions, 0.52 eV higher (its largest move is O's 1.20 Å, its shortest new contact is O–O at 1.44 Å and its highest filled level lies about 1.0 eV above the valence band); the same site from the undistorted crystal, 0.61 eV higher; the same site from a starting structure with bonded anions, 0.63 eV higher; the same site from a starting structure with bonded anions, 1.18 eV higher."]}, "run_times": {"this_property": ["The learned potential PET-OMat, relaxations of a supercell with a vacancy (89 atoms, 1 defect position): 1.7 min on 16 vCPUs (Intel Xeon).", "Our DFT code, r²SCAN relaxation in a fixed cell, 13 runs (2×2×2 k-mesh): from 41 s (90 atoms, 10 steps) to 2.3 min (89 atoms, 17 steps) on 16 vCPUs, summing to 17 min.", "Our DFT code, r²SCAN single point, 26 runs (89 atoms): from 28 s to 75 s (both of those: 2×2×2 k-mesh, spin-polarised) on 16 vCPUs, summing to 19 min.", "Our DFT code, r²SCAN single point, 2 runs (30 atoms): 18 s (24 k-points) and 25 s (48 k-points) on 4 vCPUs (Intel Xeon).", "Together these used 10 vCPU-hours.", "Its runs, timed or not, include those on the perfect crystal, but not any shared ones behind its element's energy."]}}